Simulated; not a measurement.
{"formula": "Cs5KF6", "space_group": "C2/m", "property": "band gap", "method": {"name": "HSE06, without phonons or spin–orbit coupling, but for the values that name the coupling", "program": "dft"}, "notes": ["Coordinates of k are in the reciprocal axes of the conventional cell."], "values": {"band_gap_eV": 7.32, "gap_type": "indirect, but nearly direct", "valence_top_at": "zone-boundary point k = (0, 1, 0)", "conduction_bottom_at": "Γ", "least_direct_gap_eV": 7.35, "least_direct_gap_at": "Γ", "band_gap_with_spin_orbit_eV": 7.3}, "structure": {"cell": {"a": 7.238, "b": 12.529, "c": 7.219, "beta": 109.55}, "sites": [["Cs", "2a", 0, 0, 0], ["Cs", "4g", 0, 0.3326, 0], ["Cs", "4h", 0, 0.1665, 0.5], ["K", "2d", 0, 0.5, 0.5], ["F", "4i", 0.269, 0, 0.7399], ["F", "8j", 0.2346, 0.3446, 0.7378]], "relaxed_in": "r²SCAN", "starting_structure": "a calculated one from the Alexandria database"}, "ground_state": {"method": "r²SCAN", "program": "dft", "energy_above_hull_meV_per_atom": 14, "band_gap_eV": 6.19, "magnetic_order": "none"}, "notes_on_the_results": {"notes": ["The gap with spin–orbit coupling is HSE06's, less the 0.02 eV that the coupling takes from the gap in r²SCAN on this structure."], "on_the_method": {"known_error": "In our tests on 19 halides to which it gave over 6 eV, HSE06 was 2 eV narrower than the measured gap on average."}}, "run_times": {"this_property": ["HSE06 single point with band energies (12 atoms, 3×3×3 k-mesh, bands at 8 k-points): 17 s on 16 vCPUs (Intel Xeon).", "r²SCAN+SOC single point with band energies (12 atoms, 36 k-points, with a search for the band edges over many further k-points): 12 s on 16 vCPUs (Intel Xeon).", "Together these used 7.7 vCPU-minutes.", "Of these, the runs added for a study of the band edges with spin–orbit coupling (methods run: r²SCAN+SOC) used 3.2 vCPU-minutes.", "A calculation may also rest on runs that weren't added for it."]}}